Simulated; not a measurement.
{"material": "amorphous SiO₂/largely crystalline HfO₂ with an oxide layer of 75% Ca and 25% Ti", "family": "dipole layers between amorphous silica and largely crystalline hafnia", "design": {"dopant": "Ti", "codopant": "Ca", "share": 75}, "added_cations_1e14_per_cm2": {"Ca": 5.44, "Ti": 1.81}, "method": "Learned potentials made this structure. NEP89 quenched the two films, and PET-MAD relaxed them, and then, with every mass set to 25 u, melted the middle of the stack at 5000 K, held it at 3200 K for 4.5 ps, cooled it to 1400 K in 9 ps and then to 100 K, and relaxed it. r²SCAN at 500 eV (PAW, Γ point, dipole correction) then relaxed it for up to 12 steps, towards 0.12 eV/Å. Atoms tagged 0 stayed where the potentials put them, and those tagged 2 moved as one body. The undoped stacks' and crystalline oxides' values were calculated beforehand in the DFT code, with the same PAW files. A threshold shift is the vacuum step of a blank, which is the same stack with a layer of HfO₂, less this stack's.", "check_against_measurements": "This method missed its check: for six elements, differences between mean shifts were 0.32 V off, where 0.25 was allowed and predicting no change gives 0.44. That supports a large change's direction, and not its size. The other quantities are unchecked. No measured shift was compared for Ca. Measured with Ti alone, in other stacks: about +0.25 V for 1 nm of its oxide (Maeng et al., Applied Physics Letters 96, 082905, 2010).", "limits": "There is no silicon channel, gate metal or fixed charge, and the layer was put at the interface by hand. The potentials have no explicit long-range electrostatics. PET-MAD's energies favour large dipoles more than r²SCAN's do, so it probably exaggerates differences between layers. The slab's free faces can set its gap. The melt's height is fixed by an assumed volume for each oxide, which the added thickness mostly repeats.", "note": "This is one small glass. Its step scatters from glass to glass by 0.6 to 1.2 V, depending on the layer, so only the mean of many is a prediction. A state's shares are as the DFT code divides it among the atoms, and another division would give other shares.", "zero_of_the_shifts": "The blank only adds HfO₂ to HfO₂, which should shift nothing, yet its vacuum step lies 0.26 ± 0.05 V from that of the stack with no layer, for an unknown cause. So the zero of these shifts is unsure by about that much, and those from the blank were mostly more negative than the measured ones.", "threshold_shift_of_all_cells_V": {"mean": -0.563, "standard_error": 0.072, "cells": 128, "mean_from_the_stack_with_no_layer": -0.298}, "r2SCAN": {"vacuum_step_hafnia_less_silica_eV": -1.145, "slab_gap_eV": 3.279, "highest_filled_state_shares": {"O": 0.95, "Si": 0.0, "Hf": 0.05, "Ca": 0.0, "Ti": 0.0}, "lowest_empty_state_shares": {"O": 0.2, "Si": 0.01, "Hf": 0.02, "Ca": 0.01, "Ti": 0.77}, "threshold_shift_V": -0.535, "largest_force_left_eV_per_angstrom": 0.065, "dopants": {"Ca": {"effective_coordination_number": 4.73, "oxygen_bond_angstrom": 2.38, "share_of_its_oxygens_on_Si": 0.62, "share_of_its_oxygens_on_Hf": 0.43}, "Ti": {"effective_coordination_number": 4.16, "oxygen_bond_angstrom": 1.852, "share_of_its_oxygens_on_Si": 0.44, "share_of_its_oxygens_on_Hf": 0.67}}, "Si_O_Si_bridges": 43, "oxygens_on_one_Si": 11, "O_O_bonds": 0}, "structure_from_the_learned_potentials": {"cell_angstrom": [10.5, 10.5, 29.0], "elements": "O O Si O O Si O Si Si O O O Si O O O O O O O O O O Si O O O O O Si Si O Si Si O O O O Si O O O O Si Si O Si Si Si O O Si Si O Si O O O Si O O O Si O Si O O Si O O O Si O O Hf O O O Hf O Hf O O O O O O Hf O O Hf O O O O O Hf O Hf O Hf O Hf O Hf Hf O Hf Hf Hf O Hf O O Hf O O Hf O Hf O Hf O O O O O O O O Hf Hf O Hf O O O O Hf O Hf O O O O O Ca Ti O Ca Ca O Ca Ca O O O Ca Ti O O O", "tags": "101110010000011110111100011001100101111000100010100000101101001000011010121221211211122112111121122211222212222121212122112212211112111222211212111111111111111111", "positions_angstrom": [[4.02, 7.826, 12.082], [4.267, 9.809, 9.025], [3.26, 1.693, 11.817], [8.958, 5.345, 13.584], [2.827, 0.771, 10.58], [1.011, 0.326, 6.978], [6.202, 9.382, 7.105], [9.208, 9.188, 15.442], [4.406, 6.244, 7.447], [1.91, 1.123, 5.876], [3.037, 5.492, 7.837], [6.726, 3.792, 5.417], [10.164, 8.204, 6.865], [0.95, 6.735, 10.517], [10.118, 2.766, 13.608], [1.941, 1.715, 12.826], [8.306, 3.186, 11.961], [7.624, 4.59, 7.835], [2.341, 8.702, 10.436], [6.097, 0.948, 16.275], [3.523, 3.225, 11.367], [4.603, 1.245, 12.629], [8.337, 10.475, 8.095], [10.288, 6.881, 9.407], [7.386, 8.302, 9.144], [1.81, 3.993, 9.556], [8.67, 9.157, 11.486], [5.408, 3.419, 7.699], [9.9, 5.67, 8.401], [2.466, 7.328, 11.4], [6.12, 0.631, 12.595], [10.489, 1.35, 7.683], [3.357, 1.663, 6.403], [2.424, 4.388, 10.99], [8.288, 2.269, 6.764], [1.264, 4.212, 12.145], [3.154, 5.808, 11.086], [1.931, 3.608, 14.653], [7.897, 8.042, 10.646], [9.252, 4.658, 5.913], [2.946, 2.609, 7.684], [0.332, 9.541, 6.252], [5.878, 9.526, 12.778], [2.288, 4.052, 8.012], [7.985, 3.82, 6.445], [8.599, 2.178, 9.399], [7.577, 2.569, 10.644], [4.647, 9.438, 7.484], [2.761, 9.986, 9.582], [0.233, 6.815, 6.23], [1.908, 10.267, 8.202], [6.268, 4.406, 8.688], [8.918, 1.454, 8.002], [4.84, 5.424, 6.081], [1.192, 3.1, 13.326], [10.433, 8.205, 8.479], [1.765, 7.302, 12.895], [6.524, 3.683, 10.106], [7.622, 9.087, 7.759], [8.998, 6.846, 10.453], [4.16, 0.255, 6.631], [5.475, 5.844, 8.655], [8.755, 3.76, 13.467], [4.175, 7.852, 7.237], [10.364, 5.351, 6.869], [8.543, 8.26, 6.706], [1.026, 4.237, 7.011], [5.548, 7.916, 12.512], [5.697, 7.141, 13.94], [4.233, 2.712, 5.487], [6.856, 1.194, 11.212], [5.255, 3.833, 6.102], [2.562, 3.186, 17.595], [6.596, 0.811, 23.523], [6.767, 2.503, 19.436], [6.6, 4.311, 23.532], [1.345, 0.809, 23.523], [8.022, 0.888, 19.606], [2.641, 9.552, 23.154], [8.017, 7.631, 19.67], [6.826, 6.025, 19.403], [9.367, 2.559, 21.763], [5.539, 0.676, 19.833], [0.086, 2.584, 17.982], [2.779, 4.333, 19.755], [9.038, 7.811, 23.575], [6.645, 6.058, 21.571], [4.209, 4.438, 18.196], [5.49, 4.385, 19.901], [6.641, 9.561, 21.565], [1.676, 6.09, 19.458], [0.271, 0.855, 19.95], [3.144, 9.554, 17.956], [5.496, 7.773, 19.863], [6.646, 2.568, 21.569], [0.245, 5.904, 18.004], [9.488, 4.286, 18.278], [1.393, 6.055, 21.571], [2.643, 2.555, 23.157], [6.597, 7.812, 23.524], [6.948, 9.462, 19.456], [7.983, 4.209, 19.572], [7.893, 9.558, 23.149], [4.113, 9.554, 21.763], [10.479, 0.809, 22.049], [7.894, 2.557, 23.153], [5.667, 9.397, 17.828], [7.894, 6.058, 23.156], [2.642, 6.053, 23.158], [10.478, 7.808, 22.05], [3.787, 7.805, 23.581], [4.464, 0.653, 17.952], [3.791, 4.303, 23.583], [8.075, 2.477, 17.483], [5.228, 7.805, 22.053], [0.251, 7.878, 19.785], [4.116, 6.056, 21.77], [9.512, 0.782, 18.202], [1.345, 7.805, 23.526], [10.482, 4.308, 22.054], [2.987, 6.076, 17.866], [1.74, 9.715, 19.458], [9.038, 0.806, 23.574], [9.365, 9.559, 21.758], [5.545, 6.076, 17.832], [3.786, 0.8, 23.576], [1.396, 2.565, 21.57], [3.81, 8.052, 15.985], [0.191, 4.291, 19.933], [2.856, 1.035, 19.364], [4.171, 7.756, 18.083], [5.232, 4.308, 22.057], [0.636, 10.09, 17.838], [1.6, 2.631, 19.43], [4.372, 4.115, 16.016], [4.118, 2.558, 21.77], [1.392, 9.556, 21.567], [9.041, 4.306, 23.577], [5.227, 0.806, 22.051], [5.211, 2.585, 18.145], [9.493, 7.62, 18.188], [1.349, 4.308, 23.531], [8.97, 0.335, 15.969], [9.366, 6.058, 21.767], [7.183, 0.933, 13.785], [3.397, 1.057, 16.124], [1.923, 9.514, 16.046], [3.105, 2.881, 15.916], [10.205, 8.254, 16.351], [10.07, 7.246, 12.641], [5.763, 9.237, 15.367], [8.258, 5.954, 17.64], [7.386, 6.1, 15.262], [9.245, 0.389, 12.693], [2.759, 7.835, 19.643], [7.813, 8.376, 15.35], [6.644, 7.395, 11.452], [3.465, 6.555, 14.336], [7.562, 1.68, 15.742], [7.799, 3.357, 14.737], [8.519, 9.453, 18.128], [10.017, 9.362, 14.049]]}, "structure_after_r2SCAN": {"cell_angstrom": [10.5, 10.5, 29.0], "elements": "O O Si O O Si O Si Si O O O Si O O O O O O O O O O Si O O O O O Si Si O Si Si O O O O Si O O O O Si Si O Si Si Si O O Si Si O Si O O O Si O O O Si O Si O O Si O O O Si O O Hf O O O Hf O Hf O O O O O O Hf O O Hf O O O O O Hf O Hf O Hf O Hf O Hf Hf O Hf Hf Hf O Hf O O Hf O O Hf O Hf O Hf O O O O O O O O Hf Hf O Hf O O O O Hf O Hf O O O O O Ca Ti O Ca Ca O Ca Ca O O O Ca Ti O O O", "tags": "101110010000011110111100011001100101111000100010100000101101001000011010121221211211122112111121122211222212222121212122112212211112111222211212111111111111111111", "positions_angstrom": [[4.077, 7.921, 11.616], [4.267, 9.809, 9.025], [3.212, 1.721, 11.782], [8.963, 5.382, 13.386], [2.767, 0.792, 10.558], [1.011, 0.326, 6.978], [6.202, 9.382, 7.105], [9.231, 9.258, 15.059], [4.406, 6.244, 7.447], [1.91, 1.123, 5.876], [3.037, 5.492, 7.837], [6.726, 3.792, 5.417], [10.164, 8.204, 6.865], [0.97, 6.708, 10.488], [10.07, 2.822, 13.568], [1.906, 1.784, 12.819], [8.322, 3.115, 11.859], [7.624, 4.59, 7.835], [2.186, 8.748, 10.39], [6.048, 0.969, 15.937], [3.47, 3.253, 11.351], [4.562, 1.245, 12.555], [8.337, 10.475, 8.095], [10.288, 6.881, 9.407], [7.386, 8.302, 9.144], [1.77, 3.975, 9.523], [8.648, 9.221, 11.406], [5.408, 3.419, 7.699], [9.9, 5.67, 8.401], [2.5, 7.348, 11.309], [6.065, 0.609, 12.405], [10.489, 1.35, 7.683], [3.357, 1.663, 6.403], [2.378, 4.41, 10.939], [8.288, 2.269, 6.764], [1.131, 4.22, 11.987], [3.152, 5.795, 11.035], [1.879, 3.846, 14.458], [7.913, 8.046, 10.633], [9.252, 4.658, 5.913], [2.946, 2.609, 7.684], [0.332, 9.541, 6.252], [5.82, 9.516, 12.609], [2.288, 4.052, 8.012], [7.985, 3.82, 6.445], [8.599, 2.178, 9.399], [7.526, 2.557, 10.573], [4.647, 9.438, 7.484], [2.748, 9.991, 9.574], [0.233, 6.815, 6.23], [1.908, 10.267, 8.202], [6.268, 4.406, 8.688], [8.918, 1.454, 8.002], [4.84, 5.424, 6.081], [1.117, 3.185, 13.218], [10.433, 8.205, 8.479], [1.896, 7.325, 12.845], [6.497, 3.712, 10.109], [7.622, 9.087, 7.759], [9.03, 6.869, 10.464], [4.16, 0.255, 6.631], [5.475, 5.844, 8.655], [8.724, 3.808, 13.308], [4.175, 7.852, 7.237], [10.364, 5.351, 6.869], [8.543, 8.26, 6.706], [1.026, 4.237, 7.011], [5.481, 7.895, 12.324], [5.507, 7.119, 13.747], [4.233, 2.712, 5.487], [6.736, 1.191, 11.014], [5.255, 3.833, 6.102], [2.567, 3.217, 17.153], [6.544, 0.874, 23.041], [6.739, 2.559, 18.964], [6.547, 4.373, 23.051], [1.293, 0.872, 23.042], [7.976, 0.93, 19.159], [2.588, 9.614, 22.673], [7.966, 7.687, 19.222], [6.78, 6.083, 18.94], [9.314, 2.622, 21.282], [5.497, 0.741, 19.361], [0.059, 2.645, 17.499], [2.735, 4.404, 19.285], [8.985, 7.874, 23.094], [6.592, 6.12, 21.089], [4.181, 4.51, 17.755], [5.445, 4.463, 19.428], [6.589, 9.624, 21.084], [1.616, 6.141, 18.973], [0.224, 0.911, 19.472], [3.105, 9.639, 17.53], [5.447, 7.824, 19.41], [6.593, 2.63, 21.087], [0.19, 5.94, 17.524], [9.434, 4.325, 17.808], [1.341, 6.118, 21.089], [2.591, 2.618, 22.675], [6.545, 7.875, 23.043], [6.921, 9.521, 19.001], [7.941, 4.272, 19.118], [7.84, 9.62, 22.668], [4.061, 9.616, 21.282], [10.427, 0.872, 21.568], [7.841, 2.62, 22.672], [5.627, 9.428, 17.401], [7.841, 6.12, 22.674], [2.589, 6.115, 22.677], [10.426, 7.87, 21.568], [3.734, 7.868, 23.1], [4.42, 0.706, 17.528], [3.739, 4.366, 23.101], [8.036, 2.522, 17.097], [5.175, 7.868, 21.572], [0.198, 7.933, 19.307], [4.063, 6.118, 21.289], [9.478, 0.838, 17.754], [1.292, 7.867, 23.044], [10.43, 4.371, 21.572], [2.929, 6.126, 17.361], [1.678, 9.788, 18.975], [8.985, 0.868, 23.093], [9.312, 9.622, 21.276], [5.498, 6.15, 17.356], [3.733, 0.862, 23.095], [1.343, 2.628, 21.088], [3.764, 8.14, 15.638], [0.143, 4.346, 19.451], [2.804, 1.11, 18.923], [4.111, 7.831, 17.669], [5.18, 4.37, 21.576], [0.61, 10.182, 17.335], [1.556, 2.697, 18.961], [4.369, 4.23, 15.57], [4.066, 2.62, 21.288], [1.339, 9.619, 21.086], [8.989, 4.369, 23.095], [5.175, 0.868, 21.57], [5.164, 2.66, 17.692], [9.433, 7.646, 17.744], [1.296, 4.37, 23.05], [8.927, 0.387, 15.577], [9.313, 6.121, 21.285], [7.182, 0.96, 13.522], [3.384, 1.106, 15.68], [1.902, 9.575, 15.515], [3.14, 2.925, 15.502], [10.185, 8.264, 15.946], [10.173, 7.293, 12.587], [5.761, 9.23, 15.054], [8.19, 6.004, 17.189], [7.268, 6.097, 14.936], [9.3, 0.499, 12.443], [2.688, 7.882, 19.174], [7.861, 8.428, 14.842], [6.705, 7.343, 11.436], [3.383, 6.314, 14.454], [7.496, 1.712, 15.382], [7.665, 3.457, 14.494], [8.491, 9.497, 17.678], [10.191, 9.512, 13.773]]}, "run_times": ["melt and quench of 2 cells with the learned potential PET-MAD, 64 runs (162 atoms): 3,599 to 6,695 s each on 4 vCPUs (AMD EPYC, Intel Xeon).", "r²SCAN relaxation, 128 runs (162 atoms): 122 to 796 s each on 16 vCPUs (AMD EPYC, Intel Xeon).", "HSE06 single point, 4 runs (162 atoms): 448 to 781 s each on 16 vCPUs (AMD EPYC, Intel Xeon)."]}